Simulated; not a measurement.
{"formula": "NiAgZn2", "space_group": "P4/mmm", "property": "magnetic ground state among collinear orders", "method": {"name": "r²SCAN", "program": "dft", "known_error": "On metals of V to Ni other than oxides and halides in our tests, it told rightly whether a magnet has a net moment or is an antiferromagnet in 82 of 96, made strong magnets' net moments 14% too large on average, and gave moments to 13 of 22 that have no magnetic order. Its competing phases and elements may have used any of our builds. Put on one zero, their energies agreed within 0.13 meV per atom in nine of ten, but about one magnetic run in fifty ended in another state."}, "notes": ["The moments are spins alone, and a site's is that within a sphere whose radius is about 0.4 of its atom's shortest bond.", "The polarisation is averaged over about 0.1 eV.", "Moments that are too large can reverse the polarisation's sign, as they do in iron.", "In our tests r²SCAN made most magnetic metals' net moments too large, a few by over half. A weak moment can be several times too large, and even a large one may not be real."], "caution": "Some of these results are doubtful; see the notes after them.", "values": {"magnetic_order": "ferromagnetic", "kind_of_order_is_decided_in_this_method": false, "net_moment_μB_per_formula_unit": 0.24, "magnetisation_T": 0.051, "site_moments_μB": {"Ni": 0.26}, "spin_polarisation_at_fermi_level_percent": 5, "list_of_orders": [{"order": "parallel spins", "energy_meV_per_magnetic_atom": 0}, {"order": "spins opposed in all of the Ni–Ni pairs at 7.00 Å", "energy_meV_per_magnetic_atom": 0.6}, {"order": "no moments", "energy_meV_per_magnetic_atom": 4.0}]}, "structure": {"cell": {"a": 2.793, "c": 6.961}, "sites": [["Ni", "1a", 0, 0, 0], ["Ag", "1b", 0, 0, 0.5], ["Zn", "2h", 0.5, 0.5, 0.216]], "relaxed_in": "r²SCAN", "starting_structure": "a calculated one from the Alexandria database"}, "ground_state": {"method": "r²SCAN", "program": "dft", "energy_above_hull_meV_per_atom": 31}, "notes_on_the_results": {"notes": ["By their coarse meshes of k-points, the list's energies can be several meV off.", "The magnetic order is undecided, since the lowest states are too close to rank with confidence. The values are for one of them. DFT often gives a metal weak moments that the real one lacks, so this one's may not be real.", "No state is clearly lower than this one, of those found from seven collinear starts. The list's distances and energies, per Ni, are from rougher runs with fewer k-points, on the structure relaxed from parallel spins. With the full k-points, and relaxed only where that promised a gain, the best other state lies 0.2 meV per Ni lower. That is so slight that parallel spins are shown by convention."]}}